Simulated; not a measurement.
{"material": "amorphous Al₀.₅Hf₀.₅O₁.₅N₀.₁₇ on GaP", "family": "amorphous insulators on silicon, germanium and other cubic channels", "design": {"channel": "GaP", "host": "Hf", "guest": "Al", "share": 0.5, "nitrogen": 0.1}, "what": "one periodic stack of amorphous Al₀.₅Hf₀.₅O₁.₅N₀.₁₇ and GaP(001), with two interfaces", "formula": "Al24Ga48Hf24N10O81P40", "method": "A stack is periodic, with two abrupt interfaces on GaP(001), and has no native oxide, interlayer, hydrogen or fixed charge. Both of the channel's faces end in Ga. The insulator has just enough extra anions to take the electrons of the faces' cut bonds. The insulator was melted and quenched between the faces by the learned potential PET-MAD, with every mass set to 25 u, under restraints that keep the channel whole, its back bonds free of anions, the anions apart and the film unpolarised. Then r²SCAN relaxed it for up to about eight steps at one k-point, with the channel's inner planes held, and lined up the two sides by the potentials at their atoms. The insulator's edges are medians over 6 cells of the glass alone, which PET-MAD quenched and r²SCAN relaxed. They are from PBE0 with 1/ε∞ of exact exchange, in one snapshot of PET-MAD's zero-point and 300 K vibrations. The channel's edges are HSE06's at r²SCAN's lattice, with the valence edge raised as spin–orbit coupling raises r²SCAN's. The code is our DFT code, but for the channel's lattice and spin–orbit shift and the glass's ε∞, which are VASP's.", "check_against_measurements": {"summary": "This method failed its check, against internal photoemission from one group on 12 channels and photoemission from seven groups on silicon. Between channels, a change in the insulator's conduction edge over the channel's valence edge was 0.68 eV off (root mean square), where 0.5 was allowed and predicting no change gives 0.70. A change of insulator was 0.69 eV off for electrons, against 0.64, and 0.87 for holes, against 0.92. Without silica, both were about twice as far off as predicting no change. Against internal photoemission, the conduction edges of insulators other than silica lay 0.5 eV too low on silicon, on average, and 0.5 eV too high on germanium. Barriers for holes were 0.7 eV too high on average, and Al₂O₃'s and HfO₂'s on silicon 0.9 to 2.3 eV too high. Nine of the alloy channels weren't compared, SiGe among them. The channel's gap, which the barrier for electrons subtracts, is unchecked, as are the density, the permittivity and the bonds.", "properties": {}}, "caveats": ["The potential feels no long-range field, and it sets where the ions near the interface end up, and so the interface's dipole. Melting eight pairs again in r²SCAN moved their mean barriers by up to 0.7 eV, and the standard errors leave that out.", "A stack has a gap if r²SCAN gives it over 0.3 eV at its one k-point. The others are averaged in, and the mean is unsound if they are the majority.", "By our own rule, a cell is partly crystallised if its cations' strongest Bragg peak is over half a perfect crystal's. Glassy ones have 0.15 to 0.4 of it, and some lie between.", "The hybrid's gaps of these glasses can miss those of real films by about 2 eV either way. Silica's is 9.9 eV against a measured 8.9 (Afanas'ev and Stesmans, 2000)."], "against_photoemission": "This very pair wasn't compared. In the check's Al₂O₃ on GaP, the insulator's conduction edge over the channel's valence edge is 0.21 eV below one group's measured value, and the barrier for holes is 1.27 eV above what follows from that group's gap of the insulator. Nitrogen moves the valence edge, and this design may miss by another amount.", "this_stack": {"electron_barrier_ev": 1.709, "hole_barrier_ev": 1.806, "r2scan_gap_at_one_k_point_ev": 2.108}, "mean_of_all_stacks": {"electron_barrier_ev": 1.646, "hole_barrier_ev": 1.864, "percent_with_a_gap": 100.0}, "partly_crystallised": false, "strongest_bragg_peak_of_the_cations": 0.219, "mean_atom_of_the_channel_faces": {"bonds_to_insulator_anions": 2.0, "bonds_to_insulator_cations": 0.125, "bonds_along_the_face": 0.0, "share_with_under_four_bonds": 0.062}, "largest_force_left_ev_angstrom": 0.049, "quench_ps": 13.8, "structure_from_learned_potential": {"lattice_angstrom": [[10.9, 0.0, 0.0], [0.0, 10.9, 0.0], [0.0, 0.0, 30.068]], "sites_fractional": [["Ga", 0.0534, 0.0059, 0.4661], ["Ga", 0.2552, 0.2378, 0.4569], ["Ga", 0.0085, 0.5194, 0.4534], ["Ga", 0.2958, 0.7644, 0.4559], ["Ga", 0.5003, 0.9956, 0.4412], ["Ga", 0.7118, 0.2189, 0.4569], ["Ga", 0.5075, 0.5103, 0.4565], ["Ga", 0.7261, 0.7507, 0.4464], ["P", 0.1252, 0.3747, 0.4135], ["P", 0.371, 0.1273, 0.4042], ["P", 0.1451, 0.8774, 0.411], ["P", 0.382, 0.6215, 0.4076], ["P", 0.6242, 0.3725, 0.411], ["P", 0.8853, 0.1214, 0.419], ["P", 0.6255, 0.876, 0.3977], ["P", 0.8771, 0.6345, 0.409], ["Ga", 0.9957, 0.2491, 0.3668], ["Ga", 0.2506, 0.999, 0.361], ["Ga", 0.0089, 0.7586, 0.3644], ["Ga", 0.2487, 0.4991, 0.3642], ["Ga", 0.5008, 0.2538, 0.3624], ["Ga", 0.7626, 0.009, 0.3633], ["Ga", 0.4969, 0.7449, 0.3595], ["Ga", 0.7517, 0.4991, 0.3641], ["P", 0.125, 0.125, 0.3172], ["P", 0.375, 0.375, 0.3172], ["P", 0.125, 0.625, 0.3172], ["P", 0.375, 0.875, 0.3172], ["P", 0.625, 0.125, 0.3172], ["P", 0.875, 0.375, 0.3172], ["P", 0.625, 0.625, 0.3172], ["P", 0.875, 0.875, 0.3172], ["Ga", 0.0, 0.0, 0.2719], ["Ga", 0.25, 0.25, 0.2719], ["Ga", 0.0, 0.5, 0.2719], ["Ga", 0.25, 0.75, 0.2719], ["Ga", 0.5, 0.0, 0.2719], ["Ga", 0.75, 0.25, 0.2719], ["Ga", 0.5, 0.5, 0.2719], ["Ga", 0.75, 0.75, 0.2719], ["P", 0.125, 0.375, 0.2266], ["P", 0.375, 0.125, 0.2266], ["P", 0.125, 0.875, 0.2266], ["P", 0.375, 0.625, 0.2266], ["P", 0.625, 0.375, 0.2266], ["P", 0.875, 0.125, 0.2266], ["P", 0.625, 0.875, 0.2266], ["P", 0.875, 0.625, 0.2266], ["Ga", 0.0, 0.25, 0.1813], ["Ga", 0.25, 0.0, 0.1813], ["Ga", 0.0, 0.75, 0.1813], ["Ga", 0.25, 0.5, 0.1813], ["Ga", 0.5, 0.25, 0.1813], ["Ga", 0.75, 0.0, 0.1813], ["Ga", 0.5, 0.75, 0.1813], ["Ga", 0.75, 0.5, 0.1813], ["P", 0.125, 0.125, 0.1359], ["P", 0.375, 0.375, 0.1359], ["P", 0.125, 0.625, 0.1359], ["P", 0.375, 0.875, 0.1359], ["P", 0.625, 0.125, 0.1359], ["P", 0.875, 0.375, 0.1359], ["P", 0.625, 0.625, 0.1359], ["P", 0.875, 0.875, 0.1359], ["Ga", 0.9971, 0.0012, 0.088], ["Ga", 0.2534, 0.2455, 0.0887], ["Ga", 0.0094, 0.4897, 0.0907], ["Ga", 0.2493, 0.7465, 0.091], ["Ga", 0.501, 0.9995, 0.0919], ["Ga", 0.7574, 0.2483, 0.0888], ["Ga", 0.5005, 0.5015, 0.0921], ["Ga", 0.7481, 0.7527, 0.0923], ["P", 0.124, 0.3615, 0.0384], ["P", 0.3873, 0.1213, 0.0445], ["P", 0.1279, 0.8727, 0.0457], ["P", 0.3719, 0.6181, 0.0457], ["P", 0.6357, 0.386, 0.0485], ["P", 0.8796, 0.1282, 0.0355], ["P", 0.6178, 0.8736, 0.0446], ["P", 0.8891, 0.6325, 0.0533], ["Ga", 0.0385, 0.2088, 0.9809], ["Ga", 0.2497, 0.0017, 0.0015], ["Ga", 0.9968, 0.7534, 0.002], ["Ga", 0.2961, 0.4523, 0.002], ["Ga", 0.5194, 0.2558, 0.0049], ["Ga", 0.7618, 0.9744, 0.0], ["Ga", 0.4648, 0.7717, 0.0031], ["Ga", 0.753, 0.5322, 0.0093], ["O", 0.1554, 0.6423, 0.7816], ["Hf", 0.5421, 0.7631, 0.761], ["O", 0.3444, 0.0989, 0.8146], ["O", 0.6237, 0.634, 0.4724], ["O", 0.3803, 0.1517, 0.5408], ["O", 0.7078, 0.9393, 0.9364], ["Hf", 0.0892, 0.3243, 0.7125], ["Al", 0.5764, 0.0415, 0.6119], ["O", 0.5646, 0.5813, 0.7905], ["Al", 0.0635, 0.1795, 0.6189], ["N", 0.0717, 0.5083, 0.8767], ["O", 0.4813, 0.7166, 0.9452], ["O", 0.7521, 0.4012, 0.6048], ["O", 0.5638, 0.9732, 0.5574], ["O", 0.3093, 0.3362, 0.8789], ["O", 0.6344, 0.4397, 0.9353], ["O", 0.5666, 0.0397, 0.8394], ["O", 0.9321, 0.2676, 0.6045], ["O", 0.5131, 0.941, 0.7507], ["O", 0.9672, 0.9343, 0.6811], ["O", 0.6914, 0.9858, 0.648], ["O", 0.2735, 0.938, 0.5537], ["O", 0.6834, 0.7777, 0.8075], ["Al", 0.9478, 0.9649, 0.5583], ["O", 0.4071, 0.1223, 0.718], ["O", 0.0697, 0.0501, 0.584], ["Hf", 0.477, 0.3373, 0.9128], ["O", 0.2722, 0.3357, 0.6862], ["Hf", 0.0026, 0.3325, 0.8599], ["Hf", 0.354, 0.5982, 0.5555], ["O", 0.0148, 0.8155, 0.7673], ["O", 0.417, 0.8893, 0.4788], ["O", 0.1645, 0.3354, 0.7725], ["O", 0.6894, 0.7314, 0.7196], ["O", 0.8976, 0.2684, 0.7206], ["O", 0.3406, 0.4908, 0.8169], ["O", 0.1189, 0.1917, 0.8449], ["Al", 0.6893, 0.9859, 0.5194], ["O", 0.7469, 0.2005, 0.8778], ["O", 0.8921, 0.8014, 0.8691], ["Hf", 0.0551, 0.7017, 0.8794], ["Al", 0.416, 0.6216, 0.6748], ["N", 0.983, 0.2968, 0.9269], ["Al", 0.1626, 0.8235, 0.5363], ["O", 0.4519, 0.5264, 0.8996], ["O", 0.1628, 0.1319, 0.4939], ["O", 0.4073, 0.9012, 0.8845], ["Al", 0.0692, 0.5831, 0.5589], ["O", 0.6231, 0.0755, 0.4747], ["Al", 0.7355, 0.3074, 0.8255], ["O", 0.8747, 0.858, 0.9824], ["O", 0.3655, 0.7424, 0.7867], ["Al", 0.7078, 0.6148, 0.6791], ["O", 0.2012, 0.2332, 0.594], ["Hf", 0.7892, 0.8811, 0.6836], ["N", 0.2518, 0.6988, 0.5104], ["Al", 0.4068, 0.286, 0.7137], ["N", 0.8143, 0.0626, 0.5472], ["Hf", 0.7298, 0.5883, 0.8229], ["O", 0.5661, 0.5648, 0.6587], ["Al", 0.0162, 0.643, 0.749], ["O", 0.7934, 0.9571, 0.7468], ["O", 0.2295, 0.9501, 0.741], ["O", 0.8613, 0.4423, 0.9748], ["Hf", 0.2827, 0.2778, 0.8151], ["O", 0.6974, 0.6527, 0.9701], ["O", 0.6917, 0.6522, 0.8862], ["O", 0.4752, 0.5061, 0.5179], ["O", 0.1264, 0.727, 0.5834], ["N", 0.4071, 0.3505, 0.9736], ["Al", 0.4258, 0.8987, 0.5388], ["O", 0.9944, 0.5528, 0.5096], ["Hf", 0.7734, 0.2336, 0.5684], ["Al", 0.1001, 0.0123, 0.7069], ["O", 0.4594, 0.1466, 0.9031], ["N", 0.9816, 0.6751, 0.9421], ["O", 0.6728, 0.2895, 0.5143], ["Hf", 0.8559, 0.8471, 0.8009], ["Hf", 0.2759, 0.5287, 0.8842], ["O", 0.1997, 0.9197, 0.6633], ["Al", 0.8406, 0.6947, 0.5938], ["O", 0.1487, 0.0929, 0.9672], ["O", 0.587, 0.3717, 0.8453], ["Hf", 0.3772, 0.9492, 0.6918], ["O", 0.7069, 0.8324, 0.5021], ["Al", 0.3062, 0.5918, 0.7724], ["O", 0.0913, 0.1557, 0.677], ["Al", 0.8451, 0.4182, 0.7351], ["Hf", 0.0703, 0.8027, 0.644], ["Hf", 0.5828, 0.3881, 0.6317], ["O", 0.5448, 0.3147, 0.6871], ["O", 0.6395, 0.2063, 0.9555], ["O", 0.3253, 0.5917, 0.628], ["Hf", 0.2549, 0.3964, 0.6208], ["O", 0.3717, 0.5464, 0.7237], ["O", 0.4386, 0.004, 0.6356], ["Al", 0.906, 0.4281, 0.6289], ["O", 0.8005, 0.4819, 0.6832], ["Al", 0.4981, 0.436, 0.8017], ["O", 0.1342, 0.9221, 0.8386], ["O", 0.2127, 0.5067, 0.9513], ["O", 0.0638, 0.4063, 0.652], ["Al", 0.2253, 0.1021, 0.5526], ["N", 0.0281, 0.8969, 0.5116], ["O", 0.3802, 0.333, 0.478], ["O", 0.1954, 0.487, 0.5654], ["Al", 0.5836, 0.5967, 0.9269], ["O", 0.8963, 0.2614, 0.8117], ["N", 0.4389, 0.2991, 0.7743], ["Hf", 0.6343, 0.0771, 0.9007], ["O", 0.9201, 0.8393, 0.5968], ["O", 0.4779, 0.7453, 0.5523], ["O", 0.7496, 0.4324, 0.7819], ["Al", 0.6214, 0.7019, 0.5268], ["Al", 0.3531, 0.7992, 0.9212], ["O", 0.6148, 0.2, 0.5999], ["O", 0.0453, 0.085, 0.7598], ["O", 0.686, 0.1882, 0.7824], ["Al", 0.4106, 0.0392, 0.862], ["Hf", 0.1973, 0.8315, 0.7876], ["O", 0.3375, 0.8715, 0.9755], ["O", 0.7181, 0.6473, 0.5652], ["Hf", 0.0317, 0.4851, 0.9464], ["O", 0.9463, 0.5678, 0.5987], ["N", 0.2329, 0.7116, 0.8922], ["N", 0.4295, 0.3869, 0.5927], ["Hf", 0.858, 0.1299, 0.7644], ["O", 0.0489, 0.6901, 0.6925], ["O", 0.9929, 0.4811, 0.7397], ["O", 0.7951, 0.7183, 0.6491], ["Hf", 0.7786, 0.3321, 0.9278], ["Hf", 0.7998, 0.7669, 0.9276], ["O", 0.9005, 0.0193, 0.8223], ["O", 0.8852, 0.6485, 0.7944], ["Hf", 0.5147, 0.1149, 0.7767], ["Al", 0.0605, 0.0572, 0.8201], ["O", 0.4422, 0.7716, 0.6962], ["Hf", 0.4753, 0.2992, 0.5334], ["O", 0.8207, 0.4211, 0.868]]}, "structure_after_r2scan": {"lattice_angstrom": [[10.9, 0.0, 0.0], [0.0, 10.9, 0.0], [0.0, 0.0, 30.068]], "sites_fractional": [["Ga", 0.0433, 0.0091, 0.4647], ["Ga", 0.253, 0.2391, 0.457], ["Ga", 0.0056, 0.5212, 0.4532], ["Ga", 0.2878, 0.7649, 0.4549], ["Ga", 0.4948, 0.9935, 0.4404], ["Ga", 0.7048, 0.2181, 0.4566], ["Ga", 0.4961, 0.5032, 0.4565], ["Ga", 0.7198, 0.7473, 0.4477], ["P", 0.1236, 0.3765, 0.4135], ["P", 0.3677, 0.1276, 0.4041], ["P", 0.1397, 0.8792, 0.4105], ["P", 0.3776, 0.622, 0.4072], ["P", 0.6207, 0.3725, 0.4104], ["P", 0.8806, 0.1228, 0.4186], ["P", 0.6237, 0.8746, 0.3979], ["P", 0.8735, 0.6352, 0.4091], ["Ga", 0.9953, 0.2495, 0.3668], ["Ga", 0.2489, 0.998, 0.3608], ["Ga", 0.0067, 0.7576, 0.3643], ["Ga", 0.2471, 0.4987, 0.3639], ["Ga", 0.4996, 0.2526, 0.3623], ["Ga", 0.7607, 0.0077, 0.3635], ["Ga", 0.4958, 0.7435, 0.3597], ["Ga", 0.7502, 0.4983, 0.3643], ["P", 0.125, 0.125, 0.3172], ["P", 0.375, 0.375, 0.3172], ["P", 0.125, 0.625, 0.3172], ["P", 0.375, 0.875, 0.3172], ["P", 0.625, 0.125, 0.3172], ["P", 0.875, 0.375, 0.3172], ["P", 0.625, 0.625, 0.3172], ["P", 0.875, 0.875, 0.3172], ["Ga", 0.0, 0.0, 0.2719], ["Ga", 0.25, 0.25, 0.2719], ["Ga", 0.0, 0.5, 0.2719], ["Ga", 0.25, 0.75, 0.2719], ["Ga", 0.5, 0.0, 0.2719], ["Ga", 0.75, 0.25, 0.2719], ["Ga", 0.5, 0.5, 0.2719], ["Ga", 0.75, 0.75, 0.2719], ["P", 0.125, 0.375, 0.2266], ["P", 0.375, 0.125, 0.2266], ["P", 0.125, 0.875, 0.2266], ["P", 0.375, 0.625, 0.2266], ["P", 0.625, 0.375, 0.2266], ["P", 0.875, 0.125, 0.2266], ["P", 0.625, 0.875, 0.2266], ["P", 0.875, 0.625, 0.2266], ["Ga", 0.0, 0.25, 0.1813], ["Ga", 0.25, 0.0, 0.1813], ["Ga", 0.0, 0.75, 0.1813], ["Ga", 0.25, 0.5, 0.1813], ["Ga", 0.5, 0.25, 0.1813], ["Ga", 0.75, 0.0, 0.1813], ["Ga", 0.5, 0.75, 0.1813], ["Ga", 0.75, 0.5, 0.1813], ["P", 0.125, 0.125, 0.1359], ["P", 0.375, 0.375, 0.1359], ["P", 0.125, 0.625, 0.1359], ["P", 0.375, 0.875, 0.1359], ["P", 0.625, 0.125, 0.1359], ["P", 0.875, 0.375, 0.1359], ["P", 0.625, 0.625, 0.1359], ["P", 0.875, 0.875, 0.1359], ["Ga", 0.9952, 0.0018, 0.0879], ["Ga", 0.2511, 0.2467, 0.0886], ["Ga", 0.0066, 0.4919, 0.0903], ["Ga", 0.2477, 0.7477, 0.0906], ["Ga", 0.499, 0.0009, 0.0917], ["Ga", 0.7555, 0.2498, 0.0886], ["Ga", 0.498, 0.5033, 0.0918], ["Ga", 0.7456, 0.7548, 0.092], ["P", 0.1187, 0.3614, 0.0387], ["P", 0.3828, 0.1218, 0.044], ["P", 0.1234, 0.8724, 0.0451], ["P", 0.3692, 0.6193, 0.0446], ["P", 0.6317, 0.3864, 0.0481], ["P", 0.8753, 0.1285, 0.0355], ["P", 0.613, 0.8735, 0.0439], ["P", 0.8848, 0.634, 0.0525], ["Ga", 0.03, 0.2113, 0.9803], ["Ga", 0.2422, 0.0046, 0.001], ["Ga", 0.9891, 0.7561, 0.0004], ["Ga", 0.2879, 0.4535, 0.0016], ["Ga", 0.513, 0.2576, 0.0043], ["Ga", 0.7564, 0.9755, 0.9995], ["Ga", 0.4588, 0.7753, 0.0014], ["Ga", 0.7442, 0.5361, 0.0089], ["O", 0.1371, 0.6441, 0.7813], ["Hf", 0.5242, 0.767, 0.7605], ["O", 0.3324, 0.1058, 0.8153], ["O", 0.613, 0.6314, 0.4713], ["O", 0.3636, 0.1586, 0.5379], ["O", 0.6983, 0.9412, 0.9358], ["Hf", 0.0716, 0.3255, 0.7117], ["Al", 0.5571, 0.0464, 0.6104], ["O", 0.5473, 0.585, 0.7897], ["Al", 0.049, 0.1804, 0.6173], ["N", 0.0592, 0.51, 0.876], ["O", 0.4716, 0.7213, 0.9431], ["O", 0.7364, 0.3999, 0.6053], ["O", 0.5472, 0.9759, 0.5564], ["O", 0.2968, 0.3386, 0.8787], ["O", 0.6222, 0.4416, 0.9346], ["O", 0.5532, 0.042, 0.8397], ["O", 0.9191, 0.2701, 0.6025], ["O", 0.4967, 0.9444, 0.7501], ["O", 0.9487, 0.9344, 0.6791], ["O", 0.6735, 0.9934, 0.6467], ["O", 0.26, 0.9396, 0.551], ["O", 0.6672, 0.7799, 0.8063], ["Al", 0.9342, 0.9656, 0.5566], ["O", 0.3897, 0.1242, 0.7178], ["O", 0.0563, 0.0522, 0.5819], ["Hf", 0.464, 0.3397, 0.9121], ["O", 0.2547, 0.3365, 0.6858], ["Hf", 0.9877, 0.3354, 0.8589], ["Hf", 0.3398, 0.5982, 0.5553], ["O", 0.9973, 0.8187, 0.7654], ["O", 0.4081, 0.8889, 0.4775], ["O", 0.1483, 0.3384, 0.7717], ["O", 0.6708, 0.7366, 0.7184], ["O", 0.8777, 0.2708, 0.7192], ["O", 0.3251, 0.4935, 0.8164], ["O", 0.103, 0.1938, 0.843], ["Al", 0.6756, 0.9847, 0.5194], ["O", 0.732, 0.2048, 0.8768], ["O", 0.8771, 0.802, 0.8675], ["Hf", 0.0415, 0.703, 0.8775], ["Al", 0.3991, 0.6257, 0.6743], ["N", 0.9718, 0.2984, 0.926], ["Al", 0.1488, 0.8235, 0.5343], ["O", 0.439, 0.5294, 0.8997], ["O", 0.1523, 0.1356, 0.4922], ["O", 0.385, 0.9034, 0.8818], ["Al", 0.0529, 0.5838, 0.5589], ["O", 0.6167, 0.0747, 0.4737], ["Al", 0.7204, 0.3111, 0.8253], ["O", 0.8699, 0.8623, 0.9804], ["O", 0.3469, 0.7454, 0.7852], ["Al", 0.6909, 0.6195, 0.6785], ["O", 0.1873, 0.2347, 0.593], ["Hf", 0.7692, 0.8865, 0.6823], ["N", 0.2383, 0.6975, 0.5087], ["Al", 0.3897, 0.2868, 0.713], ["N", 0.8002, 0.0638, 0.5467], ["Hf", 0.7127, 0.592, 0.8219], ["O", 0.549, 0.568, 0.6585], ["Al", 0.9988, 0.6446, 0.7482], ["O", 0.7756, 0.9608, 0.7454], ["O", 0.2111, 0.9546, 0.7396], ["O", 0.8502, 0.4473, 0.9734], ["Hf", 0.2668, 0.2829, 0.8147], ["O", 0.6862, 0.6554, 0.9696], ["O", 0.6791, 0.6545, 0.8854], ["O", 0.4661, 0.5093, 0.5187], ["O", 0.1113, 0.7285, 0.5818], ["N", 0.3983, 0.3513, 0.9735], ["Al", 0.4121, 0.8978, 0.5375], ["O", 0.9802, 0.5511, 0.5093], ["Hf", 0.7596, 0.2346, 0.5676], ["Al", 0.0805, 0.0135, 0.7056], ["O", 0.4494, 0.1487, 0.9039], ["N", 0.9699, 0.677, 0.9404], ["O", 0.664, 0.2915, 0.513], ["Hf", 0.8392, 0.8503, 0.7995], ["Hf", 0.2639, 0.5319, 0.8842], ["O", 0.1822, 0.9197, 0.6618], ["Al", 0.8232, 0.6965, 0.593], ["O", 0.1409, 0.0958, 0.9669], ["O", 0.572, 0.3762, 0.8443], ["Hf", 0.3594, 0.953, 0.6908], ["O", 0.6912, 0.8302, 0.5027], ["Al", 0.2882, 0.5942, 0.7721], ["O", 0.0728, 0.1563, 0.6754], ["Al", 0.8276, 0.4211, 0.7342], ["Hf", 0.0534, 0.8029, 0.6428], ["Hf", 0.5667, 0.392, 0.6316], ["O", 0.5269, 0.3145, 0.6858], ["O", 0.6329, 0.2067, 0.9557], ["O", 0.3094, 0.5941, 0.6274], ["Hf", 0.2391, 0.3978, 0.6204], ["O", 0.3542, 0.5514, 0.7231], ["O", 0.4195, 0.0092, 0.6344], ["Al", 0.8902, 0.4293, 0.6283], ["O", 0.7835, 0.4869, 0.6826], ["Al", 0.4829, 0.439, 0.8007], ["O", 0.1159, 0.9243, 0.8365], ["O", 0.2018, 0.5074, 0.9512], ["O", 0.0466, 0.4079, 0.6514], ["Al", 0.2106, 0.1039, 0.551], ["N", 0.0148, 0.8981, 0.5095], ["O", 0.3806, 0.3381, 0.4757], ["O", 0.1798, 0.4885, 0.565], ["Al", 0.5727, 0.5988, 0.9263], ["O", 0.8802, 0.2641, 0.8105], ["N", 0.4225, 0.3023, 0.7733], ["Hf", 0.6242, 0.0797, 0.9005], ["O", 0.9046, 0.8395, 0.5944], ["O", 0.4628, 0.7455, 0.5516], ["O", 0.7327, 0.4356, 0.7812], ["Al", 0.6046, 0.6966, 0.526], ["Al", 0.3401, 0.8021, 0.9203], ["O", 0.594, 0.2043, 0.5961], ["O", 0.0265, 0.0889, 0.7582], ["O", 0.6681, 0.1923, 0.7824], ["Al", 0.398, 0.0439, 0.8626], ["Hf", 0.1793, 0.8346, 0.7857], ["O", 0.3304, 0.8752, 0.9746], ["O", 0.7004, 0.6445, 0.5654], ["Hf", 0.0205, 0.4879, 0.9456], ["O", 0.9295, 0.5699, 0.5983], ["N", 0.2181, 0.7134, 0.8918], ["N", 0.4135, 0.3903, 0.5923], ["Hf", 0.8387, 0.1341, 0.7636], ["O", 0.0351, 0.691, 0.6917], ["O", 0.9757, 0.4826, 0.7387], ["O", 0.7777, 0.7233, 0.6481], ["Hf", 0.7666, 0.3341, 0.9279], ["Hf", 0.7883, 0.7696, 0.9267], ["O", 0.8831, 0.0221, 0.8209], ["O", 0.8674, 0.6509, 0.7921], ["Hf", 0.4973, 0.1172, 0.7769], ["Al", 0.0427, 0.0603, 0.8186], ["O", 0.4248, 0.7762, 0.6947], ["Hf", 0.4663, 0.301, 0.5341], ["O", 0.8071, 0.4225, 0.8675]]}, "definitions": "The barrier for holes is the channel's valence edge less the insulator's, and that for electrons is the insulator's conduction edge less the channel's. By our own rule, the glass's valence edge passes over one filled level for every 20 anions, which in oxides usually puts it 0.2 to 0.7 eV under the highest, and with nitrogen can put it further. Its conduction edge passes over up to as many empty levels that are spread over fewer than ten atoms.", "run_times": ["r²SCAN and HSE06 on the channel's crystal in our DFT code (8 atoms): 15 s on 16 vCPUs (AMD EPYC).", "melt, quench and vibrations of the glass with PET-MAD, 6 runs (112 atoms): 1,191 to 1,265 s each on 4 vCPUs (Intel Xeon).", "r²SCAN relaxation of the glass in our DFT code, 6 runs (112 atoms): 150 to 450 s each on 16 vCPUs (AMD EPYC).", "levels of the glass in our DFT code, once with HSE06 and twice with dielectric-dependent PBE0, 6 runs (112 atoms): 351 to 1,227 s each on 16 vCPUs (AMD EPYC, Intel Xeon).", "melt and quench of the insulator on the channel with PET-MAD, 10 runs (227 atoms): 668 to 1,456 s each on 16 vCPUs (AMD EPYC, Intel Xeon).", "r²SCAN relaxation of the stack in our DFT code, 10 runs (227 atoms): 194 to 784 s each on 16 vCPUs (AMD EPYC, Intel Xeon)."]}